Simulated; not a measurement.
{"formula": "(NH4)2NbOF5", "space_group": "C2/c", "property": "Bader charges", "method": {"name": "r²SCAN+rVV10, with Bader's analysis of the density", "program": "our DFT code", "known_error": "In our tests on over 100 crystals, our DFT code's and VASP's mean charges of an element differed by 0.01 e in the median, and by about 0.3 e at most, in perchlorates, where our DFT code's match a calculation with all the electrons."}, "notes": ["Sites are numbered by element in the order of the structure's list, and are given only where an element's atoms differ by 0.05 e or more.", "A Bader charge is not an oxidation state: in a salt it's usually smaller, and in an alloy it also counts how the atoms share the space.", "Our own script averages the atoms' charges, and gives any maximum of the density on a bond between two like atoms of a non-metal or metalloid to those atoms.", "The remaining notes are on the crystal's structure and ground state.", "In a wide-gap oxide of Ti, V, Nb, Ta, Mo or W, the gap in r²SCAN+rVV10 is typically 0 to 15% below the measured edge of absorption, by our tests."], "values": {"mean_charges_e": {"N": -1.17, "H": 0.51, "Nb": 2.99, "O": -1.04, "F": -0.74}, "charges_of_unlike_sites_e": {"F1": -0.73, "F2": -0.73, "F3": -0.8, "F4": -0.72, "F5": -0.71}, "mean_basin_volumes_Å3": {"N": 14.6, "H": 2.4, "Nb": 8.9, "O": 15.4, "F": 15.2}}, "structure": {"cell": {"a": 20.089, "b": 5.881, "c": 14.172, "beta": 134.69}, "sites": [["N", "8f", 0.1202, 0.2452, 0.3026], ["N", "8f", 0.1391, 0.2527, 0.6694], ["H", "8f", 0.0594, 0.1533, 0.2356], ["H", "8f", 0.0899, 0.3382, 0.5815], ["H", "8f", 0.1067, 0.4119, 0.3074], ["H", "8f", 0.1261, 0.2713, 0.7279], ["H", "8f", 0.1377, 0.082, 0.6517], ["H", "8f", 0.1518, 0.2428, 0.2686], ["H", "8f", 0.1639, 0.1717, 0.3946], ["H", "8f", 0.2048, 0.3112, 0.7188], ["Nb", "8f", 0.1237, 0.2513, 0.9741], ["O", "8f", 0.105, 0.2861, 0.8342], ["F", "8f", 0.0316, 0.0146, 0.9105], ["F", "8f", 0.0358, 0.4773, 0.9346], ["F", "8f", 0.1615, 0.2086, 0.1572], ["F", "8f", 0.213, 0.0018, 0.0517], ["F", "8f", 0.2207, 0.4785, 0.0816]], "relaxed_in": "r²SCAN+rVV10", "starting_structure": "a measured one from the Crystallography Open Database"}, "ground_state": {"method": "r²SCAN+rVV10", "program": "our DFT code", "energy_above_hull_meV_per_atom": 0, "magnetic_order": "none"}, "notes_on_the_results": {"notes": ["The remaining notes are on the crystal's structure and ground state.", "The crystal's relaxation began in space group Cc with 68 atoms in the primitive cell, and ended within 0.03 Å of the higher symmetry of space group C2/c."]}, "run_times": {"this_property": ["Our DFT code, r²SCAN+rVV10 single point with Bader charges (68 atoms, 81 k-points): 74 s on 16 vCPUs (Intel Xeon)."]}}